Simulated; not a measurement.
{"series": "Core levels after adsorption of HfCl4 on hydroxylated HfO₂", "what_changes": "its form and face", "about": "These values are gathered from the members' own records, and the series may have further members that aren't given here. A pair of members is compared in the methods that have both. The methods disagree on it if two put it in opposite orders, each by more than any stated margin, and it's otherwise too close to tell if one is within that margin. Signs are counted likewise. A percentage is null where the mean size is within the margin. Agreement between methods doesn't show that they're right.", "quantities": [{"quantity": "Hf 4f7/2 binding energy from the clean face's vacuum level, in eV", "methods_and_checks": ["Plane-wave PAW DFT in VASP 6.6.1, as the difference of total energies with and without a core hole, corrected on a surface for the hole's periodic images. Each functional takes the same structure, which r²SCAN+rVV10 in our DFT code relaxed, mostly from a learned potential's proposal. Each element's binding energies are tied to one measured line, so the functionals' agreement on their size shows little, and it's their changes between members that test them. The runs have a frozen core, and on our test molecules r²SCAN's 2p shifts of Al, Si, P and S were on average 6 to 7% larger than all-electron PySCF's, by up to 0.6 eV, and some metals' were off by as large a share or more. A small shift whose initial- and final-state parts nearly cancel can be off by a larger one. A member with unlike atoms of an element gives the sort that its note names. Unless the quantity names an element, that atom can be of another element from one member to the next, as the one that binds comes first. Outside metals each face has its own zero, its vacuum level, so a change of binding energy between faces includes that of their potentials, and spectra wouldn't show it as it stands. Members can differ in their site and coverage, and their own records have the known errors."], "members": [{"member": "hydroxylated monoclinic HfO₂(-111), with 2.3 terminal OH and 2.3 bridging OH per nm²", "note": "4f7/2 of Hf in HfCl4, bonded to 4 Cl, and to 2 O of the surface; its own record has a doubt; its sort is unchecked against measurements", "r²SCAN": 22.01, "HSE06": 22.03, "PBEsol": 21.59}, {"member": "hydroxylated monoclinic HfO₂(001), with 7.6 bridging OH per nm²", "note": "4f7/2 of Hf in HfCl4, bonded to 4 Cl, and to 3 O of the surface; its own record has a doubt; its sort is unchecked against measurements", "r²SCAN": 21.97, "HSE06": 21.99, "PBEsol": 21.53}, {"member": "amorphous HfO₂ with 6.7 OH per nm²", "note": "4f7/2 of Hf in HfCl4, bonded to 4 Cl, and to 2 O of the surface; its sort is unchecked against measurements", "r²SCAN": 21.77, "HSE06": 21.8, "PBEsol": 21.31}], "agreement": {"margin": 0.1, "all methods": {"on_each_member's_sign": {"agree": 3, "disagree": 0}, "on_each_pair's_order": {"agree": 2, "disagree": 0, "too_close_to_tell": 1}}, "HSE06 against r²SCAN": {"on_each_member's_sign": {"agree": 3, "disagree": 0}, "on_each_pair's_order": {"agree": 2, "disagree": 0, "too_close_to_tell": 1}, "mean_difference": 0.0233, "mean_absolute_difference_as_percent_of_the_mean_size": 0.1, "mean_absolute_difference_in_changes_between_members_as_percent_of_their_mean_size": 4.2}, "PBEsol against r²SCAN": {"on_each_member's_sign": {"agree": 3, "disagree": 0}, "on_each_pair's_order": {"agree": 2, "disagree": 0, "too_close_to_tell": 1}, "mean_difference": -0.44, "mean_absolute_difference_as_percent_of_the_mean_size": 2.0, "mean_absolute_difference_in_changes_between_members_as_percent_of_their_mean_size": 16.7}}}, {"quantity": "shift from free HfCl4's Hf bonded to 4 Cl, in eV", "methods_and_checks": ["Plane-wave PAW DFT in VASP 6.6.1, as the difference of total energies with and without a core hole, corrected on a surface for the hole's periodic images. Each functional takes the same structure, which r²SCAN+rVV10 in our DFT code relaxed, mostly from a learned potential's proposal. Each element's binding energies are tied to one measured line, so the functionals' agreement on their size shows little, and it's their changes between members that test them. The runs have a frozen core, and on our test molecules r²SCAN's 2p shifts of Al, Si, P and S were on average 6 to 7% larger than all-electron PySCF's, by up to 0.6 eV, and some metals' were off by as large a share or more. A small shift whose initial- and final-state parts nearly cancel can be off by a larger one. A member with unlike atoms of an element gives the sort that its note names. Unless the quantity names an element, that atom can be of another element from one member to the next, as the one that binds comes first. Outside metals each face has its own zero, its vacuum level, so a change of binding energy between faces includes that of their potentials, and spectra wouldn't show it as it stands. Members can differ in their site and coverage, and their own records have the known errors."], "members": [{"member": "hydroxylated monoclinic HfO₂(-111), with 2.3 terminal OH and 2.3 bridging OH per nm²", "note": "4f7/2 of Hf in HfCl4, bonded to 4 Cl, and to 2 O of the surface; counted from free HfCl4's Hf bonded to 4 Cl; its own record has a doubt; its sort is unchecked against measurements", "r²SCAN": -2.26, "HSE06": -2.24, "PBEsol": -2.3}, {"member": "hydroxylated monoclinic HfO₂(001), with 7.6 bridging OH per nm²", "note": "4f7/2 of Hf in HfCl4, bonded to 4 Cl, and to 3 O of the surface; counted from free HfCl4's Hf bonded to 4 Cl; its own record has a doubt; its sort is unchecked against measurements", "r²SCAN": -2.3, "HSE06": -2.28, "PBEsol": -2.36}, {"member": "amorphous HfO₂ with 6.7 OH per nm²", "note": "4f7/2 of Hf in HfCl4, bonded to 4 Cl, and to 2 O of the surface; counted from free HfCl4's Hf bonded to 4 Cl; its sort is unchecked against measurements", "r²SCAN": -2.5, "HSE06": -2.46, "PBEsol": -2.58}], "agreement": {"margin": 0.1, "all methods": {"on_each_member's_sign": {"agree": 3, "disagree": 0}, "on_each_pair's_order": {"agree": 2, "disagree": 0, "too_close_to_tell": 1}}, "HSE06 against r²SCAN": {"on_each_member's_sign": {"agree": 3, "disagree": 0}, "on_each_pair's_order": {"agree": 2, "disagree": 0, "too_close_to_tell": 1}, "mean_difference": 0.0267, "mean_absolute_difference_as_percent_of_the_mean_size": 1.1, "mean_absolute_difference_in_changes_between_members_as_percent_of_their_mean_size": 8.3}, "PBEsol against r²SCAN": {"on_each_member's_sign": {"agree": 3, "disagree": 0}, "on_each_pair's_order": {"agree": 2, "disagree": 0, "too_close_to_tell": 1}, "mean_difference": -0.06, "mean_absolute_difference_as_percent_of_the_mean_size": 2.5, "mean_absolute_difference_in_changes_between_members_as_percent_of_their_mean_size": 16.7}}}, {"quantity": "Cl 2p3/2 binding energy from the clean face's vacuum level, in eV", "methods_and_checks": ["Plane-wave PAW DFT in VASP 6.6.1, as the difference of total energies with and without a core hole, corrected on a surface for the hole's periodic images. Each functional takes the same structure, which r²SCAN+rVV10 in our DFT code relaxed, mostly from a learned potential's proposal. Each element's binding energies are tied to one measured line, so the functionals' agreement on their size shows little, and it's their changes between members that test them. The runs have a frozen core, and on our test molecules r²SCAN's 2p shifts of Al, Si, P and S were on average 6 to 7% larger than all-electron PySCF's, by up to 0.6 eV, and some metals' were off by as large a share or more. A small shift whose initial- and final-state parts nearly cancel can be off by a larger one. A member with unlike atoms of an element gives the sort that its note names. Unless the quantity names an element, that atom can be of another element from one member to the next, as the one that binds comes first. Outside metals each face has its own zero, its vacuum level, so a change of binding energy between faces includes that of their potentials, and spectra wouldn't show it as it stands. Members can differ in their site and coverage, and their own records have the known errors."], "members": [{"member": "hydroxylated monoclinic HfO₂(-111), with 2.3 terminal OH and 2.3 bridging OH per nm²", "note": "2p3/2 of Cl in HfCl4, bonded to Hf, and to Hf of the surface; its own record has a doubt; its sort is unchecked against measurements", "r²SCAN": 203.74, "HSE06": 203.76, "PBEsol": 203.75}, {"member": "hydroxylated monoclinic HfO₂(001), with 7.6 bridging OH per nm²", "note": "2p3/2 of Cl in HfCl4, bonded to Hf, and to Hf of the surface; the mean of 1 at 203.32 and 1 at 203.88 in r²SCAN; its own record has a doubt; its sort is unchecked against measurements", "r²SCAN": 203.6, "HSE06": 203.63, "PBEsol": 203.63}, {"member": "amorphous HfO₂ with 6.7 OH per nm²", "note": "2p3/2 of Cl in HfCl4, bonded to Hf, and to Hf of the surface; its sort is unchecked against measurements", "r²SCAN": 203.19, "HSE06": 203.23, "PBEsol": 203.18}], "agreement": {"margin": 0.1, "all methods": {"on_each_member's_sign": {"agree": 3, "disagree": 0}, "on_each_pair's_order": {"agree": 3, "disagree": 0}}, "HSE06 against r²SCAN": {"on_each_member's_sign": {"agree": 3, "disagree": 0}, "on_each_pair's_order": {"agree": 3, "disagree": 0}, "mean_difference": 0.03, "mean_absolute_difference_as_percent_of_the_mean_size": 0.0, "mean_absolute_difference_in_changes_between_members_as_percent_of_their_mean_size": 3.6}, "PBEsol against r²SCAN": {"on_each_member's_sign": {"agree": 3, "disagree": 0}, "on_each_pair's_order": {"agree": 3, "disagree": 0}, "mean_difference": 0.01, "mean_absolute_difference_as_percent_of_the_mean_size": 0.0, "mean_absolute_difference_in_changes_between_members_as_percent_of_their_mean_size": 7.3}}}, {"quantity": "shift from free HfCl4's Cl bonded to Hf, in eV", "methods_and_checks": ["Plane-wave PAW DFT in VASP 6.6.1, as the difference of total energies with and without a core hole, corrected on a surface for the hole's periodic images. Each functional takes the same structure, which r²SCAN+rVV10 in our DFT code relaxed, mostly from a learned potential's proposal. Each element's binding energies are tied to one measured line, so the functionals' agreement on their size shows little, and it's their changes between members that test them. The runs have a frozen core, and on our test molecules r²SCAN's 2p shifts of Al, Si, P and S were on average 6 to 7% larger than all-electron PySCF's, by up to 0.6 eV, and some metals' were off by as large a share or more. A small shift whose initial- and final-state parts nearly cancel can be off by a larger one. A member with unlike atoms of an element gives the sort that its note names. Unless the quantity names an element, that atom can be of another element from one member to the next, as the one that binds comes first. Outside metals each face has its own zero, its vacuum level, so a change of binding energy between faces includes that of their potentials, and spectra wouldn't show it as it stands. Members can differ in their site and coverage, and their own records have the known errors."], "members": [{"member": "hydroxylated monoclinic HfO₂(-111), with 2.3 terminal OH and 2.3 bridging OH per nm²", "note": "2p3/2 of Cl in HfCl4, bonded to Hf, and to Hf of the surface; counted from free HfCl4's Cl bonded to Hf; its own record has a doubt; its sort is unchecked against measurements", "r²SCAN": -2.39, "HSE06": -2.39, "PBEsol": -2.39}, {"member": "hydroxylated monoclinic HfO₂(001), with 7.6 bridging OH per nm²", "note": "2p3/2 of Cl in HfCl4, bonded to Hf, and to Hf of the surface; the mean of 1 at -2.81 and 1 at -2.25 in r²SCAN; counted from free HfCl4's Cl bonded to Hf; its own record has a doubt; its sort is unchecked against measurements", "r²SCAN": -2.53, "HSE06": -2.52, "PBEsol": -2.51}, {"member": "amorphous HfO₂ with 6.7 OH per nm²", "note": "2p3/2 of Cl in HfCl4, bonded to Hf, and to Hf of the surface; counted from free HfCl4's Cl bonded to Hf; its sort is unchecked against measurements", "r²SCAN": -2.93, "HSE06": -2.92, "PBEsol": -2.96}], "agreement": {"margin": 0.1, "all methods": {"on_each_member's_sign": {"agree": 3, "disagree": 0}, "on_each_pair's_order": {"agree": 3, "disagree": 0}}, "HSE06 against r²SCAN": {"on_each_member's_sign": {"agree": 3, "disagree": 0}, "on_each_pair's_order": {"agree": 3, "disagree": 0}, "mean_difference": 0.00667, "mean_absolute_difference_as_percent_of_the_mean_size": 0.3, "mean_absolute_difference_in_changes_between_members_as_percent_of_their_mean_size": 1.9}, "PBEsol against r²SCAN": {"on_each_member's_sign": {"agree": 3, "disagree": 0}, "on_each_pair's_order": {"agree": 3, "disagree": 0}, "mean_difference": -0.00333, "mean_absolute_difference_as_percent_of_the_mean_size": 0.6, "mean_absolute_difference_in_changes_between_members_as_percent_of_their_mean_size": 9.3}}}, {"quantity": "shift from the substrate's own line, of a surface atom that the species has changed, in eV", "methods_and_checks": ["Plane-wave PAW DFT in VASP 6.6.1, as the difference of total energies with and without a core hole, corrected on a surface for the hole's periodic images. Each functional takes the same structure, which r²SCAN+rVV10 in our DFT code relaxed, mostly from a learned potential's proposal. Each element's binding energies are tied to one measured line, so the functionals' agreement on their size shows little, and it's their changes between members that test them. The runs have a frozen core, and on our test molecules r²SCAN's 2p shifts of Al, Si, P and S were on average 6 to 7% larger than all-electron PySCF's, by up to 0.6 eV, and some metals' were off by as large a share or more. A small shift whose initial- and final-state parts nearly cancel can be off by a larger one. A member with unlike atoms of an element gives the sort that its note names. Unless the quantity names an element, that atom can be of another element from one member to the next, as the one that binds comes first. Outside metals each face has its own zero, its vacuum level, so a change of binding energy between faces includes that of their potentials, and spectra wouldn't show it as it stands. Members can differ in their site and coverage, and their own records have the known errors."], "members": [{"member": "hydroxylated monoclinic HfO₂(-111), with 2.3 terminal OH and 2.3 bridging OH per nm²", "note": "4f7/2 of surface Hf bonded to 6 O, and to Cl of the species; its own record has a doubt; its sort is unchecked against measurements", "r²SCAN": 0.18, "HSE06": 0.2, "PBEsol": 0.16}, {"member": "hydroxylated monoclinic HfO₂(001), with 7.6 bridging OH per nm²", "note": "4f7/2 of surface Hf bonded to 6 O, and to Cl of the species; its own record has a doubt; its sort is unchecked against measurements", "r²SCAN": -0.05, "HSE06": -0.05, "PBEsol": -0.05}, {"member": "amorphous HfO₂ with 6.7 OH per nm²", "note": "4f7/2 of surface Hf bonded to 6 O, and to Cl of the species; its sort is unchecked against measurements", "r²SCAN": 0.56, "HSE06": 0.59, "PBEsol": 0.5}], "agreement": {"margin": 0.1, "all methods": {"on_each_member's_sign": {"agree": 2, "disagree": 0, "too_close_to_tell": 1}, "on_each_pair's_order": {"agree": 3, "disagree": 0}}, "HSE06 against r²SCAN": {"on_each_member's_sign": {"agree": 2, "disagree": 0, "too_close_to_tell": 1}, "on_each_pair's_order": {"agree": 3, "disagree": 0}, "mean_difference": 0.0167, "mean_absolute_difference_as_percent_of_the_mean_size": 6.3, "mean_absolute_difference_in_changes_between_members_as_percent_of_their_mean_size": 4.9}, "PBEsol against r²SCAN": {"on_each_member's_sign": {"agree": 2, "disagree": 0, "too_close_to_tell": 1}, "on_each_pair's_order": {"agree": 3, "disagree": 0}, "mean_difference": -0.0267, "mean_absolute_difference_as_percent_of_the_mean_size": 10.1, "mean_absolute_difference_in_changes_between_members_as_percent_of_their_mean_size": 9.8}}}]}